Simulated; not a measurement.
{"series": "(CH3)3CNH2* + O* → (CH3)3CNH* + OH* on Mo(110)", "what_changes": "the layer that covers the face", "about": "These values are gathered from the members' own records, and the series may have further members that aren't given here. A pair of members is compared in the methods that have both. The methods disagree on it if two put it in opposite orders, each by more than any stated margin, and it's otherwise too close to tell if one is within that margin. Signs are counted likewise. A percentage is null where the mean size is within the margin. Agreement between methods doesn't show that they're right.", "quantities": [{"quantity": "the top above the reactants, in eV", "methods_and_checks": ["Plane-wave PAW DFT. rev-vdW-DF2 made the structures and vibrations, from starts that learned potentials proposed, and r²SCAN+rVV10, optB88-vdW and RPBE are single points on those structures. optB88-vdW is close kin to rev-vdW-DF2, so their agreement shows little. RPBE has no dispersion, so it binds large fragments too weakly, to the slab and to each other. A star marks what is adsorbed. Energies are electronic, with no zero-point energy unless they say so. PET-MAD ran with D3 dispersion. A covered cell keeps its whole layer, and no barrier to getting through that is counted. Against 15 barriers of small molecules on Ru, Rh, Ir and NiAl, derived from measurements (three are those of functionals that match molecular beams, one of them RPBE), the mean absolute error was 0.41 eV (46% of the mean size) in rev-vdW-DF2, 0.50 (55%) in r²SCAN+rVV10, 0.35 (39%) in optB88-vdW and 0.16 (18%) in RPBE. On average rev-vdW-DF2 put the 7 from the gas 0.56 eV (77%) too low, the 5 splittings on the surface 0.29 eV (31%) too low and the 3 recombinations 0.28 eV (22%) too high. In rev-vdW-DF2, 29 differences between them of over 0.2 eV (0.87 on average) were 58% off, and 86% had the right sign. So rev-vdW-DF2 missed our pass mark (0.2 eV and 25%, with differences under 50% off and 85% right in sign). RPBE met it. Trends between faces are barely tested. No measured case had a halogen, a precursor or a large ligand, or was on Mo or a silicide. That check is of clean faces. Among spectators only two values were checked, water's binding among O on Ru and CO's barrier to burning among O on Rh (with 0.44 of a layer, against the measured 0.5), and the mean absolute error was 0.18 eV (20% of the mean size) in rev-vdW-DF2, 0.33 (37%) in r²SCAN+rVV10, 0.18 (21%) in optB88-vdW and 0.27 (30%) in RPBE. These are too few for a pass."], "members": [{"member": "none", "rev-vdW-DF2": 0.91, "r²SCAN+rVV10": 0.93, "optB88-vdW": 0.92, "RPBE": 1.04}, {"member": "O*, 12 in the cell, or 10.7 a nm²", "note": "Its own record lists doubts. ", "rev-vdW-DF2": 1.19, "r²SCAN+rVV10": 1.13, "optB88-vdW": 1.21, "RPBE": 1.4}], "agreement": {"margin": 0.05, "all methods but RPBE": {"on_each_member's_sign": {"agree": 2, "disagree": 0}, "on_each_pair's_order": {"agree": 1, "disagree": 0}}, "all methods": {"on_each_member's_sign": {"agree": 2, "disagree": 0}, "on_each_pair's_order": {"agree": 1, "disagree": 0}}, "r²SCAN+rVV10 against rev-vdW-DF2": {"on_each_member's_sign": {"agree": 2, "disagree": 0}, "on_each_pair's_order": {"agree": 1, "disagree": 0}, "mean_difference": -0.02, "mean_absolute_difference_as_percent_of_the_mean_size": 3.8, "mean_absolute_difference_in_changes_between_members_as_percent_of_their_mean_size": 28.6}, "optB88-vdW against rev-vdW-DF2": {"on_each_member's_sign": {"agree": 2, "disagree": 0}, "on_each_pair's_order": {"agree": 1, "disagree": 0}, "mean_difference": 0.015, "mean_absolute_difference_as_percent_of_the_mean_size": 1.4, "mean_absolute_difference_in_changes_between_members_as_percent_of_their_mean_size": 3.6}, "RPBE against rev-vdW-DF2": {"on_each_member's_sign": {"agree": 2, "disagree": 0}, "on_each_pair's_order": {"agree": 1, "disagree": 0}, "mean_difference": 0.17, "mean_absolute_difference_as_percent_of_the_mean_size": 16.2, "mean_absolute_difference_in_changes_between_members_as_percent_of_their_mean_size": 28.6}}}]}